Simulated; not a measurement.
{"formula": "SnMoO4", "space_group": "I4_1md", "property": "surface energy and work function", "of": {"face": "(1 0 1)", "terminations": ["Sn, with O at 0.89 Å beneath it as cut", "O, with MoO2 at 0.23 Å, O at 0.48 Å and Mo at 1.37 Å beneath it as cut"]}, "method": {"name": "r²SCAN on a slab", "program": "dft", "known_error": "In our r²SCAN tests on four faces of Fe and Ni, work functions were 0.25 to 1.0 eV too low, and Fe's mean surface energy matched measurement; other magnets' are untested."}, "notes": ["The slab was started in the crystal's magnetic order, and no other was tried at the face.", "The surface stress is rough: in our test on one face of a metal, it went from 0.8 to 1.9 N/m with the mesh and the thickness.", "The moments are sizes, for each element's outermost atoms, however deep those lie. Each is within a sphere whose radius is about 0.4 of its atom's shortest bond, so a change in that bond at the face changes the value by that alone.", "The cut breaks 13.1 Sn–O (2.04 to 2.09 Å) and 3.3 Mo–O (2.05 Å) bonds per nm², for the two new faces together.", "The slab's two sides differ, so its energy and stress are their means, and any pair of numbers is in the order of the terminations.", "The slab is bare and stoichiometric. A learned potential (PET-OMat) chose its cut and starting positions, from which r²SCAN relaxed it, with its middle held. A reconstruction may have been missed, and no other thickness was tried.", "The values leave out spin–orbit coupling.", "The remaining notes are on the crystal's structure and ground state.", "Without a U, r²SCAN can turn an insulating oxide or halide with moments into a metal.", "r²SCAN can give a metal moments that are too large, or that the real one lacks, and can choose the wrong order."], "structure": {"cell": {"a": 6.639, "c": 6.411}, "sites": [["Sn", "4a", 0, 0, 0], ["Mo", "4a", 0, 0, 0.5002], ["O", "8b", 0, 0.1931, 0.2509], ["O", "8b", 0, 0.1977, 0.7454]], "relaxed_in": "r²SCAN", "starting_structure": "a calculated one, made by putting other elements into a structure from the Materials Project or the Crystallography Open Database and relaxing it with the learned potential PET-OMat", "slab": {"atoms": 36, "thickness_A": 13.8, "surface_cell": {"a": 5.68, "b": 5.68, "gamma": 108.5}}}, "values": {"mean_surface_energy_J_per_m2": 0.97, "work_function_eV": [3.95, 4.44], "mean_tensile_surface_stress_averaged_over_directions_N_per_m": 0.8, "outer_atoms_move_out_from_slab_middle_A": [{"Sn": 0.09}, {"O": -0.26}], "moment_within_spheres_of_topmost_atoms_μB": [{"Mo": 0.96}, {"Mo": 0.78}], "their_moment_within_spheres_in_the_crystal_μB": [{"Mo": 1.13}, {"Mo": 1.13}]}, "ground_state": {"method": "r²SCAN", "program": "dft", "energy_above_hull_meV_per_atom": 72, "magnetic_order": "ferromagnetic"}, "notes_on_the_results": {"notes": ["Another cut of this face gives 0.88 J/m², as the mean of its two sides."]}, "run_times": {"this_property": ["The learned potential PET-OMat, first guess at the structure, which DFT may not use (12 atoms): 8 s on 4 vCPUs (Intel Xeon).", "The learned potential PET-OMat, screening and relaxations of candidate slabs, 3 runs (at most 96 atoms): from 89 s (1 face) to 5.2 min (13 faces) on 16 vCPUs, summing to 8.2 min.", "r²SCAN relaxation in a fixed cell, 4 runs (spin-polarised, cell with vacuum): from 2.4 min (36 atoms, 49 k-points, 9 steps) to 11 min (72 atoms, 28 k-points, 10 steps) on 16 vCPUs (AMD EPYC), summing to 22 min.", "r²SCAN single point, 8 runs (spin-polarised): from 65 s (12 atoms, 1,400 k-points) to 11 min (72 atoms, 50 k-points, cell with vacuum) on 16 vCPUs (AMD EPYC), summing to 30 min.", "Together these used 16 vCPU-hours.", "These runs were for 4 cuts of its faces together."]}}